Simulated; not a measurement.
{"formula": "NbVPt2", "space_group": "Cmmm", "property": "magnetocrystalline anisotropy and orbital moments", "method": {"name": "r²SCAN with spin–orbit coupling, in the projected form, by second variation, summed by tetrahedra", "program": "dft", "known_error": "On 20 ferromagnetic metals in our tests, given their measured structures and orders, it had the measured easy direction for 16 and the anisotropy constant within a factor of two for 10, but another order can reverse its sign. r²SCAN has no unique form for spins that can tilt. On 60 random magnets with small cells, in the DFT code but with smearing, older PAW data and coarser k-meshes, the spin–orbit part in its multicollinear form, which we trust less, differed from the projected form's by a median of 21%, and had the other sign for 6. In the projected form, second variation came within 10% of self-consistent runs for 56 of the 58 of those that had both."}, "notes": ["With so heavy an element, second variation can be a third off a self-consistent result.", "The anisotropy is for 0 K, and includes the dipolar energy. We haven't tested the orbital moments against measurements.", "The remaining notes are on the crystal's structure and ground state.", "r²SCAN can give a metal moments that are too large, or that the real one lacks, and can choose the wrong order."], "values": {"anisotropy_constant_MJ_per_m3": 1.02, "anisotropy_energy_meV_per_magnetic_atom": 0.39, "easy_axis": "[1 0.52 0]", "hard_axis": "c", "direction_is_clear_of_the_k_point_error": true, "orbital_moments_μB": {"spins along [1 0.52 0]": {"V": 0.014}, "spins along [1 −0.93 0]": {"V": -0.003}}}, "structure": {"cell": {"a": 5.551, "b": 8.028, "c": 2.755}, "sites": [["Nb", "2a", 0, 0, 0], ["V", "2b", 0.5, 0, 0], ["Pt", "4f", 0.25, 0.25, 0.5]], "relaxed_in": "r²SCAN", "starting_structure": "a calculated one from the Alexandria database"}, "ground_state": {"method": "r²SCAN", "program": "dft", "energy_above_hull_meV_per_atom": 47, "magnetic_order": "antiferromagnetic"}, "notes_on_the_results": {"notes": ["In the calculated order, spins are opposed in all of the V–V pairs at 2.76 Å. The real crystal's pattern can be another.", "Spin–orbit coupling is added to the collinear state by second variation. In r²SCAN the spin moments within atomic spheres are V ±1.55 μB.", "The easiest direction is [1 0.52 0]. Spins along [1 −0.93 0] cost 0.393 meV per magnetic atom more, and along c, the hardest, 0.417. The barrier between the first two is K = 1.02 MJ/m³, to within about 0.03 from the k-points and how they are summed. The order has less symmetry than the crystal, and this is for the domain whose spins are reversed by the shortest step along [1 −1 0] and kept by that along [110].", "In meV per magnetic atom, the energy along [1 −0.93 0] less that along [1 0.52 0] is made of +0.391 from spin–orbit coupling in second variation with smearing, +0.000 from removing the smearing and +0.001 from the dipolar fields between the atoms (without a sample's shape). Half the change in each element's spin–orbit energy is Nb −0.087, V −0.061, Pt +0.485. That splits what two elements cause together equally between them, and would add up to the first part if second order were exact.", "Orbital moments are means over a site's atoms, projected on orthogonalised (Löwdin) atomic orbitals, in second variation, and positive where parallel to the atom's spin.", "The dipolar part is summed over the spin density of the run without spin–orbit coupling. It leaves out each atom's field on itself, taking an atom to be all the points that lie nearest to it.", "In its projected form, r²SCAN sees the spin density only along the direction that is being tested, so a tilt of the spins away from that direction has no exchange field.", "The finest k-mesh has 9,072 points. The directions' energies are summed on it by tetrahedra, which have no smearing but converge more slowly with the k-mesh. The density, the spin and orbital moments and the elements' shares have a Gaussian smearing of 0.1 eV. The PAW data and the cutoff, of 627 eV, are the defaults of the DFT code."]}, "run_times": {"this_property": ["r²SCAN single point (8 atoms, 336 k-points, spin-polarised): 32 s on 8 vCPUs (Intel Xeon).", "NumPy and SciPy, dipolar sum over the spin density: 3 s on 8 vCPUs (Intel Xeon).", "r²SCAN single point with force-theorem magnetic anisotropy, continued from the converged state, 2 runs (8 atoms, 336 k-points, spin-polarised): 4.5 min (2,688-point k-mesh for the non-self-consistent bands) and 11 min (9,072-point k-mesh for the non-self-consistent bands) on 8 vCPUs (Intel Xeon).", "Together these used 2.2 vCPU-hours."]}}